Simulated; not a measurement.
{"formula": "Tl3AsS4", "space_group": "Pnma", "property": "relaxed structure and ground state", "method": {"name": "r²SCAN+D3", "program": "dft", "in_general": "The crystal is relaxed with density functional theory in a plane-wave PAW code, using r²SCAN+D3, with spin. That is r²SCAN, a meta-GGA functional, with the D3(BJ) correction for dispersion forces. DFT starts from a learned potential's guess (PET-MAD or PET-OMat) where that lies near the starting structure, and from the starting structure too where the guess goes far. A few collinear magnetic orders are tried wherever a moment survives, and the relaxation keeps the starting symmetry unless such an order lowers it. All this is at 0 K, for perfectly ordered crystals, without zero-point energy, spin–orbit coupling or a Hubbard U. D3 adds an attraction between pairs of atoms, whose strength goes by their elements and their numbers of neighbours. It is used with Becke–Johnson damping and without its three-body term. D4 has one, but its pair terms differ too, since they depend on charges and have other fitted numbers. In the binding between layers, chains or molecules, that difference outweighed the triples in about half of 38 crystals that we compared. For some elements the pairs' strength can change abruptly with the number of neighbours, which put steps of up to 75 meV per atom in the energies of their measured crystals as we scaled the cells. Such steps turned up with Cr, Mn, Fe, Co, Ni, Ge, Mo, Tc, Ru, Pd, In, Sn, W, Re, Tl and Pb, though seldom with some of them.", "caveats": ["Spin–orbit coupling, which is left out, may narrow this gap. In our tests on 202 insulators with thallium, pooled over methods from PBE and r²SCAN to hybrids and G₀W₀, it took 0.15 eV off the gap in the median, and up to 1.0."]}, "notes": ["The dispersion term of r²SCAN+D3 can change abruptly with an atom's number of neighbours. As we scaled measured crystals' cells, this put steps of up to 6 meV per atom in the energies of some with Tl. We didn't check this crystal or its elements' references for such a step. One could make its cell and energy wrong."], "caution": "Some of these results are doubtful; see the notes after them.", "structure": {"cell": {"a": 9.029, "b": 11.066, "c": 9.27}, "sites": [["Tl", "4c", 0.1197, 0.25, 0.1036], ["Tl", "8d", 0.0629, 0.5508, 0.305], ["As", "4c", 0.224, 0.25, 0.5242], ["S", "4c", 0.1947, 0.25, 0.7592], ["S", "4c", 0.5048, 0.25, 0.0719], ["S", "8d", 0.1529, 0.5889, 0.9656]], "relaxed_in": "r²SCAN+D3", "starting_structure": "a measured one from the Crystallography Open Database", "before_relaxation": {"space_group": "Pnma", "cell": {"a": 8.894, "b": 10.855, "c": 9.079}, "sites": [["Tl", "4c", 0.1163, 0.25, 0.1094], ["Tl", "8d", 0.0612, 0.5494, 0.3042], ["As", "4c", 0.2193, 0.25, 0.5256], ["S", "4c", 0.194, 0.25, 0.7662], ["S", "4c", 0.496, 0.25, 0.068], ["S", "8d", 0.1557, 0.5869, 0.9646]]}}, "values": {"volume_Å3_per_atom": 28.94, "density_g_per_cm3": 5.85, "formation_energy_eV_per_atom": -0.383, "band_gap_eV": 1.94, "least_direct_gap_eV": 1.98, "magnetic_order": "none"}, "measured": ["Measured at an unlisted temperature: a = 8.894 Å, b = 10.855 Å and c = 9.079 Å (Wilson et al., American Mineralogist 78, 1096, 1993; COD 9001566). The relaxed volume is 5.7% larger. In the measured cell, the relaxed fractional coordinates put every atom within 0.09 Å of its measured place."], "notes_on_the_results": {"notes": ["Relaxed Tl₃AsS₄: space group Pnma, 32 atoms in the primitive cell, 28.94 Å³ per atom, 5.85 g/cm³", "Neighbours: Tl1 has 5 S at 3.11 to 3.49 Å [2 more S at 3.97 Å]. Tl2 has 7 S at 3.14 to 3.56 Å. As has 4 S (3 at 2.17 and 1 at 2.19 Å) [AsS₄ tetrahedron]. S1 has 1 As at 2.19 Å and 5 Tl (2 at 3.14 and 3 at 3.26 Å). S2 has 1 As at 2.17 Å and 6 Tl at 3.18 to 3.56 Å. S3 has 1 As at 2.17 Å and 4 Tl at 3.11 to 3.53 Å. The shortest Tl–As distance is 3.75 Å and Tl–Tl 3.85 Å.", "Formation energy: −0.383 eV per atom, from hcp Tl (space group P6_3/mmc), grey As (space group R-3m) and orthorhombic S₈ (space group Fddd).", "D3's coefficients for Tl aren't steady in this crystal. As its lengths go from 85% to 102%, their change moves D3's energy by 17.5 meV per atom, by the program s-dftd3. In our tests of HSE06+D3, crystals in which it moved by over 8 meV per atom typically came out 2% larger in volume than in r²SCAN+rVV10, and others 3% smaller. So this cell and its energy may be false.", "Magnetism: no moments survive from a start with parallel spins.", "Band gap (r²SCAN+D3): 1.94 eV, indirect, from a point near k = (0, 0, 0.41) to a point near k = (0.17, 0, 0). At their nearest, the two edges' k-points lie 0.30 Å⁻¹ apart. The least direct gap is 1.98 eV, at a point near k = (0, 0, 0.17). Spin–orbit coupling, which is left out, may narrow this gap. In our tests on 202 insulators with thallium, pooled over methods from PBE and r²SCAN to hybrids and G₀W₀, it took 0.15 eV off the gap in the median, and up to 1.0. Here k is in the reciprocal axes of the conventional cell."], "on_the_method": {"caveats": ["D3's coefficients for Tl aren't steady in this crystal. As its lengths go from 85% to 102%, their change moves D3's energy by 17.5 meV per atom, by the program s-dftd3. In our tests of HSE06+D3, crystals in which it moved by over 8 meV per atom typically came out 2% larger in volume than in r²SCAN+rVV10, and others 3% smaller. So this cell and its energy may be false.", "D3's coefficients change steeply with this crystal's size, which may have given it a false cell, energy, modulus or magnetic order."]}}, "run_times": {"this_calculation": ["The learned potential PET-MAD, first guess at the structure, which DFT may not use (32 atoms): 12 s on 4 vCPUs (Intel Xeon).", "r²SCAN+D3 single point (32 atoms, 18 k-points, spin-polarised): 10 s on 16 vCPUs (AMD EPYC).", "r²SCAN+D3 relaxation, 2 runs (32 atoms): 12 s (54 k-points, 2 steps) and 47 s (18 k-points, 17 steps) on 16 vCPUs (AMD EPYC).", "r²SCAN+D3 single point with band energies, 2 runs (32 atoms, 18 k-points): 15 s (bands at 35 k-points) and 26 s (bands at 49 k-points) on 16 vCPUs (AMD EPYC).", "s-dftd3, D3 dispersion energies at several volumes (32 atoms): 1 s on 4 vCPUs (Intel Xeon).", "Together these used 30 vCPU-minutes."]}}